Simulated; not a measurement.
{"molecule": "PMe2(OtBu)", "what": "The cross section and rate for the ionisation of (tert-butoxy)dimethylphosphine by electrons, with its polarisability, in the gas", "formula": "C6H15OP", "ligands": {"Me": "methyl", "OtBu": "tert-butoxo"}, "about": "Each species is calculated as one molecule in vacuum, in its lowest form found. Molecules are chosen to fill series, and some have never been made.", "series": ["The ions of MMe2(OtBu), in the gas", "The ions of P(OtBu)X2, in the gas", "The ions of PMe2X, in the gas"], "method": {"structure": "The lowest form found of the neutral, a singlet, from starts that the learned potential OrbMol-v2 proposed. It was relaxed in ωB97X-D3(BJ), in PySCF.", "cross_section": "The binary-encounter-Bethe (BEB) model of Kim and Rudd (Phys. Rev. A 50, 3954), a formula with no fitted constant, on the binding and kinetic energies of Hartree–Fock orbitals from PySCF 2.15.1. Those are in def2-TZVP. The level with the largest share (96%) of the orbital that ωB97X-D3(BJ)'s ion lacks is moved to ωB97M-V's vertical ionisation energy, as is any that lies above that, and the others keep Hartree–Fock's energies, which are often too deep. The rates depend strongly on those levels, so they're rougher than the peak. It's the total over all the ions that a collision gives, but leaves out excitation followed by autoionisation. Orbitals of like energies are listed together. Atoms beyond Ne have that basis uncontracted, and SBKJC core potentials, after Huo and Kim (Chem. Phys. Lett. 319, 576). Ionisation from those cores is left out.", "on_G₀W₀'s_levels": "The same sum, on ωB97X-D3(BJ)'s orbitals in that basis, with their binding energies from PySCF's G₀W₀ (density-fitted, by analytic continuation), and with no level moved. Each estimates a band of the photoelectron spectrum, without spin–orbit coupling, though beyond about 20 eV a real band often breaks up into satellites. Levels that DFT puts deeper than 40 eV only keep DFT's energies, and are marked so. A level's make-up is Löwdin's, in the free atoms' orbitals.", "dipole_and_polarisability": "ωB97M-V without its VV10 term, in PySCF, with all electrons in x2c-TZVPPall and diffuse functions. The polarisability is the electronic part alone, from the dipole in small static fields."}, "checks_against_measurements": ["On 13 measured peak cross sections of main-group molecules (etchants, CO2 and halides of Si, Ga, Ge and Sn), BEB on Hartree–Fock's levels is off by a mean of 1.54 Å² (20.6%), and it misses the limits that were set beforehand (20% in values, 50% in their differences, and 85% of those with the right sign). Its mean signed error is -9.8%, and its largest is 3.71 Å². Its differences between related molecules are 38% off, and 10 of the 11 that are clearly not zero have the right sign. On those 13, BEB on G₀W₀'s levels is off by 22.7%, and misses the limits too. On 7 more (alcohols, oxides of nitrogen and C2H2), which are too few to judge, the two are off by 12.5% and 20.6%, or 16.1% and 19.5% with a rough value for SiMe4.", "The rates, and the cross sections away from the peak, aren't checked.", "On 240 measured photoelectron bands up to 20 eV, of 50 small closed-shell molecules with no metal (matched in order), G₀W₀ is off by a mean of 0.24 eV (1.6%) and at most 1.0 eV, which passes the limit of 3% that was set beforehand. On 58 measured first bands of closed shells, many with heavy atoms, G₀W₀ is off by a mean of 0.15 eV (1.3%) and at most 0.5 eV, which passes the limit of 3% that was set beforehand. Radicals' aren't checked.", "On 16 measured polarisabilities (of hydrides, halides, three metallocenes and OsO4), ωB97M-V is off by a mean of 0.31 Å³ (3.6%), which passes the limit of 6% that was set beforehand, as do its trends. It had no case like this one, so this counts as unchecked."], "vertical_ionisation_energy_eV": {"ωB97M-V": 8.28, "PBE0-D3(BJ)": 8.08, "r²SCAN-D4": 7.97, "B2GP-PLYP-D3(BJ)": 8.2, "CCSD(T)": 8.36}, "Hartree–Fock_orbitals_[binding_eV,kinetic_eV,electrons]": [[8.9, 25.6, 2, "moved to the ionisation energy"], [11.3, 47.7, 2], [12.5, 39.2, 2], [12.7, 32.6, 2], [13.8, 40.2, 2], [13.9, 34.5, 4], [14.0, 30.3, 2], [14.7, 26.9, 4], [15.1, 29.6, 2], [15.6, 26.5, 6], [16.7, 28.4, 2], [17.2, 32.2, 4], [19.1, 34.2, 2], [21.5, 38.2, 2], [25.4, 34.4, 6], [26.9, 30.7, 2], [29.1, 37.8, 2], [36.9, 65.6, 2], [305.5, 435.9, 12], [559.1, 794.4, 2]], "BEB_cross_section_Å²": {"10 eV": 0.416, "12 eV": 0.931, "15 eV": 2.34, "20 eV": 6.82, "30 eV": 13.7, "50 eV": 19.6, "70 eV": 20.9, "100 eV": 20.5, "200 eV": 16.2, "500 eV": 9.52, "1000 eV": 5.77}, "its_peak": {"eV": 76, "Å²": 21.0}, "BEB_rate_coefficient_for_Maxwellian_electrons_m³_per_s": {"kT = 2 eV": {"value": 5.6e-16, "with_the_methods'_highest_and_lowest_ionisation_energies": [5.4e-16, 6.7e-16]}, "kT = 3 eV": {"value": 4e-15, "with_the_methods'_highest_and_lowest_ionisation_energies": [3.9e-15, 4.4e-15]}, "kT = 5 eV": {"value": 2.5e-14, "with_the_methods'_highest_and_lowest_ionisation_energies": [2.5e-14, 2.7e-14]}, "kT = 10 eV": {"value": 1.4e-13, "with_the_methods'_highest_and_lowest_ionisation_energies": [1.4e-13, 1.4e-13]}}, "on_G₀W₀'s_levels": {"G₀W₀_levels_[binding_eV,kinetic_eV,electrons,make-up]": [[8.5, 28.5, 2, "52% P 3p"], [10.0, 53.8, 2, "53% O 2p, 33% C 2p"], [11.5, 41.3, 2, "57% C 2p"], [11.9, 32.6, 2, "67% C 2p"], [12.7, 38.1, 4, "44% C 2p, 28% H 1s"], [13.1, 36.6, 2, "48% C 2p, 30% H 1s"], [13.2, 29.7, 2, "56% C 2p, 40% H 1s"], [13.9, 27.5, 4, "60% C 2p, 36% H 1s"], [14.1, 29.7, 2, "55% C 2p, 31% H 1s"], [14.5, 27.1, 4, "55% C 2p, 31% H 1s"], [14.8, 25.2, 2, "60% C 2p, 32% H 1s"], [15.5, 29.9, 4, "59% C 2p, 20% H 1s"], [15.9, 30.1, 2, "52% C 2p"], [17.2, 34.4, 2, "40% C 2p"], [19.3, 38.7, 2, "28% O 2p, 20% C 2p"], [22.4, 35.2, 6, "49% C 2s, 33% H 1s"], [23.4, 32.1, 2, "44% C 2s, 27% H 1s"], [25.2, 38.0, 2, "53% C 2s"], [31.0, 64.7, 2, "60% O 2s"], [279.5, 435.5, 12, "99% C 1s", "DFT's"], [522.7, 793.8, 2, "100% O 1s", "DFT's"]], "BEB_cross_section_Å²": {"10 eV": 0.328, "12 eV": 0.987, "15 eV": 3.11, "20 eV": 8.49, "30 eV": 16.2, "50 eV": 22.4, "70 eV": 23.7, "100 eV": 22.9, "200 eV": 18.0, "500 eV": 10.5, "1000 eV": 6.33}, "its_peak": {"eV": 72, "Å²": 23.7}, "BEB_rate_coefficient_for_Maxwellian_electrons_m³_per_s": {"kT = 2 eV": 6.2e-16, "kT = 3 eV": 4.8e-15, "kT = 5 eV": 3.1e-14, "kT = 10 eV": 1.6e-13}, "agreement": "Its first level, at 8.48 eV, is 2% above ωB97M-V's vertical ionisation energy. Its peak is 13% above that on Hartree–Fock's levels, and its rate at kT = 3 eV is 19% above theirs."}, "in_ωB97M-V": {"dipole_moment_D": 0.33, "mean_polarisability_Å³": 16.1}, "atoms_in_ωB97X-D3(BJ)_Å": "P 0.000 0.000 0.000; C -1.733 0.038 0.585; H -2.309 -0.745 0.067; H -2.194 1.020 0.395; H -1.761 -0.170 1.664; C -0.273 0.549 -1.726; H -0.845 1.489 -1.759; H 0.697 0.700 -2.222; H -0.821 -0.233 -2.276; C 2.898 1.195 0.308; C 1.789 1.533 1.306; C 1.835 0.602 2.519; C 1.884 2.993 1.743; O 0.498 1.433 0.660; H 3.888 1.327 0.770; H 2.815 0.150 -0.029; H 2.833 1.855 -0.571; H 1.741 -0.450 2.208; H 1.012 0.839 3.211; H 2.789 0.718 3.058; H 2.841 3.184 2.255; H 1.813 3.657 0.868; H 1.061 3.238 2.431", "run_times": ["ωB97X-D3(BJ) relaxations of a neutral species, with its vibrations, and its single points in four functionals and with spin–orbit coupling, and its ions at that structure, its Hartree–Fock orbitals and its dipole in small fields, in PySCF (23 atoms): 888 s on 8 vCPUs (AMD EPYC).", "ωB97X-D3(BJ) single points of a neutral and its cation, with the neutral's Hartree–Fock orbitals and G0W0 levels, in PySCF (23 atoms): 170 s on 8 vCPUs (Intel Xeon)."]}